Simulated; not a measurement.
{"formula": "C10H16N2O4", "space_group": "P2_1", "property": "relaxed structure and formation energy", "method": {"name": "r²SCAN+rVV10", "program": "dft", "known_error": "On molecular and organic crystals with hydrogen in our tests, none with a Hubbard U, it put 14 formation energies 0.1 eV per atom below their measured enthalpies, and made volumes 5% too small, on average. Its competing phases and elements may have used any of our builds. Put on one zero, their energies agreed within 0.13 meV per atom in nine of ten, but about one magnetic run in fifty ended in another state."}, "notes": ["The hull is built from a list of measured and predicted phases of these elements, in the same method. Most of those were relaxed by a learned potential and then loosely by DFT, which in a few left the potential's cell as it was.", "The formation energy leaves out zero-point energy, which matters with so much hydrogen, and in our tests those of compounds rich in N–H bonds lay 0.06 to 0.19 eV per atom below their measured enthalpies.", "The cohesive energy is relative to free atoms, and not to free molecules.", "An organic compound can lie far above the hull and still keep, since its bonds change only over high barriers.", "The groups are judged by their atoms' distances, and leave out bonds to metals.", "A label such as C1 counts that element's sites, in the structure's order.", "The formation energy is relative to graphite, H₂ molecules, O₂ molecules and N₂ molecules.", "Our list of phases has no other structure of this formula, so none was compared.", "In a crystal of molecules, the gap in r²SCAN+rVV10 was typically 35 to 45% narrower than by G₀W₀ in our tests."], "structure": {"cell": {"a": 5.451, "b": 6.715, "c": 15.384, "beta": 96.41}, "sites": [["C", "2a", 0.0246, 0, 0.4413], ["C", "2a", 0.0412, 0.3001, 0.1604], ["C", "2a", 0.0578, 0.3841, 0.0788], ["C", "2a", 0.0671, 0.4153, 0.7189], ["C", "2a", 0.1386, 0.8685, 0.9868], ["C", "2a", 0.1723, 0.7003, 0.8223], ["C", "2a", 0.1945, 0.256, 0.7774], ["C", "2a", 0.1885, 0.62, 0.7313], ["C", "2a", 0.3504, 0.7661, 0.9704], ["C", "2a", 0.3669, 0.682, 0.8885], ["H", "2a", 0.03, 0.721, 0.3828], ["H", "2a", 0.0596, 0.9266, 0.5043], ["H", "2a", 0.1143, 0.6153, 0.5552], ["H", "2a", 0.0857, 0.7242, 0.6862], ["H", "2a", 0.12, 0.1092, 0.7598], ["H", "2a", 0.1284, 0.9288, 0.2717], ["H", "2a", 0.1663, 0.2842, 0.8454], ["H", "2a", 0.1255, 0.9371, 0.0499], ["H", "2a", 0.193, 0.3158, 0.2119], ["H", "2a", 0.1959, 0.0629, 0.4234], ["H", "2a", 0.2228, 0.4641, 0.0666], ["H", "2a", 0.2511, 0.3152, 0.6145], ["H", "2a", 0.3928, 0.255, 0.7721], ["H", "2a", 0.4668, 0.7262, 0.6802], ["H", "2a", 0.5047, 0.7519, 0.0211], ["H", "2a", 0.4663, 0.1061, 0.125], ["O", "2a", 0.2168, 0.4898, 0.3726], ["O", "2a", 0.3858, 0.9574, 0.6259], ["O", "2a", 0.434, 0.6015, 0.7097], ["O", "2a", 0.4614, 0.7277, 0.4235], ["N", "2a", 0.0718, 0.3515, 0.6253], ["N", "2a", 0.431, 0.5573, 0.3903]], "relaxed_in": "r²SCAN+rVV10", "before_relaxation": {"source": "a measured one from the Crystallography Open Database", "space_group": "P2_1", "cell": {"a": 5.531, "b": 6.85, "c": 15.691, "beta": 97.24}, "sites": [["C", "2a", 0.0222, 0, 0.4396], ["C", "2a", 0.0329, 0.3053, 0.1598], ["C", "2a", 0.0436, 0.383, 0.0789], ["C", "2a", 0.0613, 0.4282, 0.7198], ["C", "2a", 0.151, 0.863, 0.9847], ["C", "2a", 0.1751, 0.7054, 0.822], ["C", "2a", 0.1802, 0.2724, 0.7798], ["C", "2a", 0.1859, 0.6269, 0.7326], ["C", "2a", 0.3562, 0.7632, 0.9677], ["C", "2a", 0.3679, 0.6852, 0.887], ["H", "2a", 0.016, 0.7614, 0.379], ["H", "2a", 0.0422, 0.9348, 0.4942], ["H", "2a", 0.0918, 0.6053, 0.5591], ["H", "2a", 0.1, 0.7214, 0.696], ["H", "2a", 0.108, 0.1454, 0.768], ["H", "2a", 0.111, 0.9494, 0.2734], ["H", "2a", 0.136, 0.2974, 0.843], ["H", "2a", 0.14, 0.9134, 0.042], ["H", "2a", 0.169, 0.3244, 0.201], ["H", "2a", 0.1764, 0.0507, 0.4279], ["H", "2a", 0.185, 0.4524, 0.065], ["H", "2a", 0.244, 0.3294, 0.625], ["H", "2a", 0.36, 0.2774, 0.78], ["H", "2a", 0.456, 0.6964, 0.688], ["H", "2a", 0.483, 0.7484, 0.011], ["H", "2a", 0.484, 0.1124, 0.1286], ["O", "2a", 0.2202, 0.4933, 0.3714], ["O", "2a", 0.3895, 0.9631, 0.6281], ["O", "2a", 0.4272, 0.6052, 0.7119], ["O", "2a", 0.4592, 0.7323, 0.412], ["N", "2a", 0.0715, 0.3589, 0.629], ["N", "2a", 0.4304, 0.5602, 0.3851]]}}, "values": {"formation_energy_eV_per_atom": -0.244, "energy_above_hull_meV_per_atom": 271, "cohesive_energy_eV_per_atom": 4.48, "band_gap_eV": 3.77, "gap_is_direct": false, "least_direct_gap_eV": 3.85, "density_g_per_cm3": 1.35, "volume_Å3_per_atom": 8.74, "magnetic_order": "none", "covalent_groups_of_non_metals_per_formula_unit": {"C10H16NO": 1, "NO3": 1}, "dimensions_of_bonding": 0, "is_polar": true, "nearest_neighbours_Å": {"H–O": 0.98, "H–N": 1.04, "C–H": 1.08, "O–N": 1.25, "C–C": 1.39}, "neighbours": {"C1": "3 H at 1.09 Å and 1 N at 1.48 Å", "C2, C3, C5, C9 and C10": "1 H at 1.08 to 1.09 Å and 2 C at 1.39 Å (C–C–C 120 to 121°)", "C4": "1 H at 1.10 Å, 1 N at 1.51 Å and 2 C at 1.52 and 1.53 Å", "C6": "3 C (2 at 1.39 and 1 at 1.51 Å)", "C7": "3 H at 1.09 Å and 1 C at 1.52 Å", "C8": "1 H at 1.09 Å, 1 O at 1.42 Å and 2 C at 1.51 and 1.53 Å", "H1 and H12": "1 N at 1.04 Å, facing 1 O at 1.83 to 1.87 Å (N–H···O 168 to 169°)", "H2, H3, H4, H5, H6, H7, H8, H9, H10, H11, H13, H15 and H16": "1 C at 1.08 to 1.10 Å", "H14": "1 O at 0.98 Å, facing 1 O at 1.79 Å (O–H···O 155°)", "O1, O2 and O4": "1 N at 1.25 to 1.26 Å", "O3": "1 H at 0.98 Å and 1 C at 1.42 Å", "N1": "2 H at 1.04 Å (106° apart) and 2 C at 1.48 and 1.51 Å (C–N–C 115°)", "N2": "3 O (2 at 1.25 and 1 at 1.26 Å)"}, "lowest_mixture_of_other_formulas": [{"formula": "NH3·H2O", "space_group": "Pbca", "share_of_atoms": 0.438, "formation_energy_eV_per_atom": -0.675}, {"formula": "C", "share_of_atoms": 0.297}, {"formula": "H2O", "space_group": "R-3", "share_of_atoms": 0.188, "formation_energy_eV_per_atom": -1.067, "structure_is_from": "the Materials Project"}, {"formula": "CH4", "space_group": "I-43m", "share_of_atoms": 0.078, "formation_energy_eV_per_atom": -0.258, "structure_is_from": "the Materials Project"}], "energy_above_that_mixture_meV_per_atom": 271}, "measured": ["Measured at 150 K: a = 5.531 Å, b = 6.850 Å, c = 15.691 Å and β = 97.24° (Acta Crystallographica B, 2006; COD 2100473). The relaxed volume is 5.1% smaller. In the measured cell, the relaxed fractional coordinates put every atom but H within 0.18 Å of its measured place, and every H within 0.28 Å. A measured place of H is often rough, above all where it was found with X-rays, which hardly see H and put it too near the atom that it is bonded to."], "notes_on_the_results": {"notes": ["DFT reaches this structure both by itself and after a learned potential has taken the relaxation's first steps. No distortion of lower symmetry was looked for, except any that an order of spins or orbitals brings, so the crystal may be unstable against one.", "Its volume ends 5% smaller than in the measured structure from which it began. The calculation leaves out thermal and zero-point expansion.", "The strongest bonds, judged by their lengths, form separate C₁₀H₁₆ON and NO₃ groups, and the shortest contact between those is H–O at 1.79 Å. Between atoms other than H it is O–O at 2.71 Å.", "No moments survive from a start with parallel spins.", "The band gap is indirect, from the zone-boundary point k = (0.5, 0, −0.5) to Γ. The least direct gap lies at Γ. Here k is in the reciprocal axes of the conventional cell."]}, "run_times": {"relaxation_and_ground_state": ["The learned potential PET-MAD, first guess at the structure, which DFT may not use (64 atoms): 83 s on 4 vCPUs (AMD EPYC).", "r²SCAN+rVV10 single point, 2 runs (64 atoms, 16 k-points, spin-polarised): 18 to 33 s each on 16 vCPUs.", "r²SCAN+rVV10 relaxation, 4 runs (64 atoms): from 12 s (12 k-points, 5 steps) to 36 s (16 k-points, 14 steps) on 16 vCPUs, summing to 1.8 min.", "r²SCAN+rVV10 single point with band energies, 2 runs (64 atoms, 24 k-points): 22 s (bands at 22 k-points) and 46 s (bands at 55 k-points) on 16 vCPUs.", "Together these used 67 vCPU-minutes."]}}